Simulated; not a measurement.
{"formula": "RbSrCdCl5", "space_group": "C2/c", "property": "Bader charges", "method": {"name": "r²SCAN+rVV10, with Bader's analysis of the density", "program": "our DFT code", "known_error": "In our tests on over 100 crystals, our DFT code's and VASP's mean charges of an element differed by 0.01 e in the median, and by about 0.3 e at most, in perchlorates, where our DFT code's match a calculation with all the electrons."}, "notes": ["Sites are numbered by element in the order of the structure's list, and are given only where an element's atoms differ by 0.05 e or more.", "A Bader charge is not an oxidation state: in a salt it's usually smaller, and in an alloy it also counts how the atoms share the space.", "Our own script averages the atoms' charges, and gives any maximum of the density on a bond between two like atoms of a non-metal or metalloid to those atoms.", "The remaining notes are on the crystal's structure and ground state.", "The gap of a halide in r²SCAN+rVV10 is typically 25 to 35% too narrow, by our tests."], "structure": {"cell": {"a": 9.07, "b": 12.563, "c": 9.943, "beta": 111.56}, "sites": [["Rb", "4e", 0, 0.3503, 0.25], ["Sr", "4a", 0, 0, 0], ["Cd", "4e", 0, 0.6808, 0.25], ["Cl", "4e", 0, 0.0982, 0.25], ["Cl", "8f", 0.1258, 0.2073, 0.6185], ["Cl", "8f", 0.1732, 0.4351, 0.9484]], "relaxed_in": "r²SCAN+rVV10", "starting_structure": "a calculated one from the Alexandria database"}, "values": {"mean_charges_e": {"Rb": 0.88, "Sr": 1.63, "Cd": 1.18, "Cl": -0.74}, "charges_of_unlike_sites_e": {"Cl1": -0.82, "Cl2": -0.72, "Cl3": -0.72}, "mean_basin_volumes_Å3": {"Rb": 29.5, "Sr": 18.8, "Cd": 20.3, "Cl": 37.4}}, "ground_state": {"method": "r²SCAN+rVV10", "program": "our DFT code", "energy_above_hull_meV_per_atom": 95, "magnetic_order": "none"}, "notes_on_the_results": {"notes": ["The basins leave out 3% of the cell, where the density is under 0.001 electrons per bohr³."]}, "run_times": {"this_property": ["Our DFT code, r²SCAN+rVV10 single point with Bader charges (16 atoms, 84 k-points): 14 s on 16 vCPUs (Intel Xeon)."]}}